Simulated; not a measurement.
{"formula": "AgInSeS", "space_group": "Cc", "property": "Seebeck coefficient against doping and temperature", "of": {"carriers": "holes"}, "method": {"name": "Boltzmann equation at a constant relaxation time, on r²SCAN's bands with spin–orbit coupling and without rVV10", "program": "The DFT code and BoltzTraP2 26.3.1", "known_error": "In our tests on 18 doped crystals with gaps under 1 eV in r²SCAN, it missed 76 measured coefficients by 24 μV/K in the median, and nine in ten by under 100."}, "notes": ["BoltzTraP2 interpolated the bands from 356 k-points that symmetry leaves distinct, and misses further points near the edges by about 1 meV.", "Each mass is that of one parabolic band with as many holes and the same conductivity or Seebeck coefficient. Those are of the holes alone, and count the undoped crystal's own among them.", "The values without an axis are for grains of all orientations side by side. In so low a symmetry the axes are the conductivity's principal ones, which are found anew at each doping and temperature.", "While one sign of carrier conducts, the coefficient depends on how the relaxation time changes with energy, and not on its length. The second set of values has scattering in proportion to the density of states, which in doped crystals missed measurements by more, nearly always falling short, and sometimes had the wrong sign.", "Doping only moves the Fermi level in the static crystal's bands, which is crude at 10²¹ per cm³. Phonon drag and polarons are left out, and whether the crystal can be so doped or so heated isn't calculated.", "The remaining notes are on the crystal's structure and ground state.", "r²SCAN+rVV10 puts Cu's and Ag's filled d levels too high, so such a compound's gap is typically 0.6 to 1.1 eV too narrow, and can close."], "caution": "Some of these results are doubtful; see the notes after them.", "values": {"net_doping_per_cm3": [1e+18, 1e+19, 1e+20, 1e+21], "seebeck_coefficient_microvolt_per_K": {"300 K": [463, 276, 141, 65], "600 K": [616, 430, 251, 119], "900 K": [-18, 486, 323, 158]}, "seebeck_coefficient_with_scattering_by_density_of_states_microvolt_per_K": {"300 K": [353, 167, 45, 13], "600 K": [311, 293, 125, 33], "900 K": [-396, -69, 185, 61]}, "seebeck_coefficient_by_axis_microvolt_per_K": {"best conducting": {"300 K": [434, 248, 120, 63], "600 K": [589, 402, 229, 115], "900 K": [3, 470, 306, 155]}, "second": {"300 K": [504, 309, 155, 68], "600 K": [644, 458, 273, 123], "900 K": [-26, 502, 337, 161]}, "third": {"300 K": [499, 314, 163, 65], "600 K": [631, 445, 260, 119], "900 K": [-36, 491, 328, 160]}}, "conductivity_over_relaxation_time_1e18_per_ohm_m_s": {"300 K": [0.044, 0.42, 3.3, 24], "600 K": [0.031, 0.3, 2.8, 22], "900 K": [0.076, 0.25, 2.3, 19]}, "conductivity_over_relaxation_time_by_axis_1e18_per_ohm_m_s": {"best conducting": {"300 K": [0.075, 0.69, 4.6, 28], "600 K": [0.041, 0.4, 3.5, 25], "900 K": [0.085, 0.29, 2.7, 22]}, "second": {"300 K": [0.029, 0.28, 2.7, 24], "600 K": [0.027, 0.27, 2.6, 22], "900 K": [0.077, 0.24, 2.3, 20]}, "third": {"300 K": [0.028, 0.28, 2.7, 21], "600 K": [0.025, 0.25, 2.4, 19], "900 K": [0.067, 0.21, 2.0, 17]}}, "undoped_seebeck_coefficient_microvolt_per_K": {"600 K": -408, "900 K": -280}, "undoped_seebeck_coefficient_with_scattering_by_density_of_states_microvolt_per_K": {"600 K": -534, "900 K": -343}, "undoped_seebeck_coefficient_by_axis_microvolt_per_K": {"best conducting": {"600 K": -374, "900 K": -270}, "second": {"600 K": -429, "900 K": -282}, "third": {"600 K": -426, "900 K": -289}}, "undoped_conductivity_over_relaxation_time_1e18_per_ohm_m_s": {"600 K": 0.0071, "900 K": 0.12}, "undoped_conductivity_over_relaxation_time_by_axis_1e18_per_ohm_m_s": {"best conducting": {"600 K": 0.0079, "900 K": 0.13}, "second": {"600 K": 0.0071, "900 K": 0.12}, "third": {"600 K": 0.0063, "900 K": 0.1}}, "undoped_carriers_of_each_sign_per_cm3": {"600 K": 3e+16, "900 K": 5.6e+17}, "fermi_level_below_the_valence_band_top_eV": {"300 K": [-0.07, -0.01, 0.08, 0.23], "600 K": [-0.22, -0.1, 0.03, 0.21], "900 K": [-0.4, -0.23, -0.05, 0.17]}, "conductivity_mass_in_electron_masses": {"300 K": [0.64, 0.67, 0.85, 1.2], "600 K": [0.92, 0.93, 1.0, 1.3], "900 K": [1.2, 1.2, 1.2, 1.4]}, "seebeck_mass_in_electron_masses": {"300 K": [0.79, 0.84, 1.2, 2.2], "600 K": [1.4, 1.4, 1.6, 2.2], "900 K": [1.8, 1.8, 1.9, 2.2]}, "highest_power_factor_over_relaxation_time_1e10_W_per_m_K2_s": {"300 K": 10, "600 K": 31, "900 K": 49}, "doping_at_that_power_factor_per_cm3": {"300 K": 1e+21, "600 K": 1e+21, "900 K": 1e+21}, "seebeck_coefficient_at_that_power_factor_microvolt_per_K": {"300 K": 65, "600 K": 119, "900 K": 158}, "with_a_coefficient_of_at_least_100_microvolt_per_K": {"highest_power_factor_over_relaxation_time_1e10_W_per_m_K2_s": {"300 K": 8.8}, "doping_at_that_power_factor_per_cm3": {"300 K": 3e+20}, "seebeck_coefficient_at_that_power_factor_microvolt_per_K": {"300 K": 100}}, "gap_of_these_bands_eV": 0.64}, "structure": {"cell": {"a": 8.453, "b": 8.481, "c": 7.111, "beta": 126.01}, "sites": [["Ag", "4a", 0, 0.1519, 0], ["In", "4a", 0.0113, 0.3753, 0.504], ["Se", "4a", 0.1328, 0.1187, 0.746], ["S", "4a", 0.1329, 0.3884, 0.2602]], "relaxed_in": "r²SCAN+rVV10", "starting_structure": "a calculated one from the Open Quantum Materials Database"}, "ground_state": {"method": "r²SCAN+rVV10", "program": "dft", "energy_above_hull_meV_per_atom": 5, "magnetic_order": "none"}, "notes_on_the_results": {"notes": ["The undoped crystal's own electrons and holes change the coefficient by 10 μV/K or more up to 10¹⁹ per cm³ at 900 K, and the second set's often at heavier doping and lower temperature too. Those values, of which some even have their sign reversed, hang on the gap, and on giving electrons and holes the same relaxation time. r²SCAN usually makes a gap too narrow. HSE06 gives these bands a gap of 1.22 eV.", "The bands have a gap of 0.64 eV, against a gap of 0.65 eV without spin–orbit coupling.", "Within 0.3 eV of their top, the valence bands have maxima at Γ (one valley), at Γ (one valley, 0.16 eV lower) and at Γ (one valley, 0.25 eV lower).", "The undoped values hang on the gap, and the coefficient above all on the assumption that electrons and holes have the same relaxation time. At 600 K they hold only for a perfect crystal, since a real one's defects can outnumber so few carriers. At 300 K the gap is too wide for the sums to give them.", "The highest power factor is sought among the dopings of 10¹⁷ to 10²¹ per cm³ that give the coefficient the carriers' own sign, and leave the Fermi level within 0.5 eV of the gap. At 300, 600 and 900 K it is still rising at one of those limits. At 300 K its coefficient is under 100 μV/K in size, so the carriers' own conduction of heat would leave a poor thermoelectric."]}, "run_times": {"this_property": ["r²SCAN single point, 2 runs (8 atoms): 11 s (48 k-points) and 23 s (200 k-points) on 4 vCPUs (AMD EPYC).", "r²SCAN single point with band energies (8 atoms, 120 k-points, bands at 172 k-points): 20 s on 16 vCPUs (AMD EPYC).", "r²SCAN single point with band energies (8 atoms, 120 k-points, bands at 5 k-points): 19 s on 4 vCPUs (AMD EPYC).", "r²SCAN+SOC single point with band energies, 4 runs (8 atoms, 100 k-points): from 23 s (bands at 42 k-points) to 49 s (bands at 133 k-points) on 16 vCPUs (AMD EPYC), summing to 2.4 min.", "BoltzTraP2, band interpolation and Boltzmann transport (8 atoms, 10 bands, 356 irreducible k-points): 17 s on 4 vCPUs (AMD EPYC).", "BoltzTraP2, band interpolation and search for valleys (8 atoms, 10 bands, 356 irreducible k-points): 16 s on 4 vCPUs (AMD EPYC).", "Together these used 49 vCPU-minutes."]}}